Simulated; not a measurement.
{"reaction": "GeCl3(OH) → GeCl2(OH) + Cl", "what": "Loss of Cl from trichloro(hydroxy)germane as a radical, in the gas", "ligands": {"OH": "hydroxo"}, "about": "Each species is calculated as one uncharged molecule in vacuum, in its lowest form found, whatever its form in a real solid, liquid or vapour. Molecules are chosen to fill series, and some have never been made.", "series": ["Loss of Cl from MCl3(OH) as a radical, in the gas", "Loss of X from Ge(OH)X3 as a radical, in the gas", "Loss of Cl from GeCl3Z as a radical, in the gas", "Loss of Cl from GeClₙ(OH)₄₋ₙ as a radical, in the gas"], "method": {"program": "The DFT code, in Gaussian basis sets, with all electrons and scalar relativity (X2C).", "structures": "Shapes, conformers and spins were searched with the learned potential OrbMol-v2. The lowest few of each spin were then relaxed in PBE0-D3(BJ), which also gave the harmonic vibrations. That used x2c-TZVPPall on C and H, and the energies' basis on other atoms.", "energies": "Single points on those structures, each with a search for lower electronic states, in x2c-TZVPPall (quadruple zeta from K on) with added diffuse functions, and with no counterpoise correction. Open shells are unrestricted, and so is a singlet where that lowers it. Each species has the spin that is lowest in ωB97M-V, which is the main method. ωB97M(2) is a double hybrid.", "CCSD(T)": "On restricted Hartree–Fock orbitals, in x2c-TZVPPall, plus MP2's change on going to x2c-QZVPPall with added diffuse functions. Hf to Hg instead have cc-pwCVTZ-PP and cc-pwCVQZ-PP, with core potentials. The valence is correlated, with any shells just under it, and the rest is frozen. It isn't extrapolated to a complete basis.", "thermal_terms": "An ideal gas at 1 bar, of rigid rotors with PBE0-D3(BJ)'s unscaled harmonic vibrations. The entropy of modes under about 100 cm⁻¹ is damped by Grimme's formula. Only one conformer counts, so entropies and free energies of floppy molecules are rough. All the methods share these terms, and the spin–orbit shift.", "charges_and_bond_orders": "Intrinsic charges and spin populations come from the DFT code's own form of intrinsic atomic orbitals, and bond orders are Wiberg–Mayer indices in similar orbitals.", "spin_orbit_coupling": "Only degenerate radicals' first-order lowering is counted, from their PBE0 orbitals, or for a free atom from the DFT code's built-in PBE atom."}, "check_against_measurements": "On 36 measured main-group bond enthalpies (nearly all to H, halogens or alkyls, and none of them to Ga or In), ωB97M-V is off by a mean of 10 kJ/mol (3.1%), and passes the marks that were set beforehand. Its changes between like molecules are 18% off, and 40 of the 40 clear ones have the right sign. The other methods' mean errors are PBE0-D3(BJ) 4.7% on 39, r²SCAN-D4 5.4% on 39, ωB97M(2) 3.3%, CCSD(T) 3.3% on 38. Cases that the two ωB97M functionals were probably fitted to don't count for those.", "check_of_the_search": "Of 139 random reactions that were searched again, with 2.5 times the effort and other random starts, 0 of 263 species and 2 of 32 saddles came out over 4 kJ/mol lower. The largest fall in a barrier was 41 kJ/mol (13%). The reaction enthalpies moved by a mean of 0.1 kJ/mol (0.04%). That leaves out 1 whose repeat hadn't ended.", "products_less_reactants": {"enthalpy_at_298_K_kJ_per_mol": {"ωB97M-V": 376.1, "PBE0-D3(BJ)": 371.7, "r²SCAN-D4": 368.4, "ωB97M(2)": 382.7, "CCSD(T)": 380.8}, "agreement": "The 5 values agree on its sign. They span 14 kJ/mol, or 4% of ωB97M-V's.", "its_parts_kJ_per_mol": {"ωB97M-V electronic energy": 382.8, "spin–orbit shift": -3.7, "PBE0-D3(BJ) zero-point energy": -5.2, "heating to 298 K": 2.2}, "PBE0-D3(BJ)_entropy_at_298_K_J_per_mol_K": 142, "ωB97M-V_Gibbs_energy_at_1_bar_kJ_per_mol": {"298 K": 334, "500 K": 304, "700 K": 275}, "D3(BJ)_dispersion's_part_of_PBE0's_value_kJ_per_mol": 6.6}, "the_broken_bond_in_PBE0-D3(BJ)": {"ligand": "Cl", "distances_Å": {"Ge–Cl": 2.121}, "bond_order": 0.88, "relaxed_force_constant_N_per_m": 264, "ligand's_intrinsic_charge_e": -0.28, "ligand's_Bader_charge_e": -0.52, "electronic_energy_to_part_the_unrelaxed_fragments_kJ_per_mol": 382, "their_relaxation_afterwards_kJ_per_mol": {"the rest": -5, "the ligand": 0}}, "ceilings_on_the_rate": {"method": "A rough ceiling, as no path was searched: the equilibrium constant, times the rate at which the two products would rejoin if every collision of hard spheres 5 Å across did so, and at most kT/h. A barrier to rejoining, a change of spin or the need to line up makes the real rate lower, perhaps by powers of ten. It's the forward rate alone, in the high-pressure limit, so a small molecule at a reactor's pressure can be far slower, and a surface far faster. The rates aren't checked against measurements, and an error of 10 kJ/mol changes one 8-fold at 300 °C. The methods share their entropies, whose error can be tenfold too, and isn't in the spread.", "200 °C": {"log10_of_the_rate_per_s": {"ωB97M-V": -24.2, "PBE0-D3(BJ)": -23.7, "r²SCAN-D4": -23.3, "ωB97M(2)": -24.9, "CCSD(T)": -24.7}, "spread_across_methods_in_powers_of_ten": 1.6, "in_ωB97M-V": {"set_by": "the products' parting", "ΔH_kJ_per_mol": 376, "log10_of_the_prefactor_of_exp(−ΔH/RT)_per_s": 17.4}}, "300 °C": {"log10_of_the_rate_per_s": {"ωB97M-V": -16.9, "PBE0-D3(BJ)": -16.5, "r²SCAN-D4": -16.2, "ωB97M(2)": -17.5, "CCSD(T)": -17.4}, "spread_across_methods_in_powers_of_ten": 1.3, "in_ωB97M-V": {"set_by": "the products' parting", "ΔH_kJ_per_mol": 376, "log10_of_the_prefactor_of_exp(−ΔH/RT)_per_s": 17.4}}, "400 °C": {"log10_of_the_rate_per_s": {"ωB97M-V": -11.8, "PBE0-D3(BJ)": -11.5, "r²SCAN-D4": -11.2, "ωB97M(2)": -12.4, "CCSD(T)": -12.2}, "spread_across_methods_in_powers_of_ten": 1.1, "in_ωB97M-V": {"set_by": "the products' parting", "ΔH_kJ_per_mol": 376, "log10_of_the_prefactor_of_exp(−ΔH/RT)_per_s": 17.3}}}, "species": [{"species": "GeCl3(OH)", "name": "trichloro(hydroxy)germane", "formula": "HCl3GeO", "spin": "singlet", "starts_relaxed": {"by the learned potential": 24, "by DFT, until clearly higher": 3}, "in_PBE0-D3(BJ)": {"bonds_to_the_centre": [{"ligand": "Cl", "count": 1, "distances_Å": {"Ge–Cl": 2.105}, "bond_order": 0.92, "relaxed_force_constant_N_per_m": 287, "ligand's_intrinsic_charge_e": -0.26}, {"ligand": "Cl", "count": 2, "distances_Å": {"Ge–Cl": 2.121}, "bond_order": 0.88, "relaxed_force_constant_N_per_m": 264, "ligand's_intrinsic_charge_e": -0.28}, {"ligand": "OH", "count": 1, "distances_Å": {"Ge–O": 1.742}, "bond_order": 0.82, "relaxed_force_constant_N_per_m": 434, "ligand's_intrinsic_charge_e": -0.38}], "angles_degrees": {"Cl–Ge–Cl": [108, 110], "Cl–Ge–O": [106, 111]}, "centre's_charge_e": {"intrinsic": 1.21, "Bader": 2.13}, "dipole_moment_D": 1.37, "highest_filled_level_eV": -9.52, "orbital_gap_eV": 7.53, "zero_point_energy_kJ_per_mol": 47.1, "entropy_at_298_K_J_per_mol_K": 371, "strongest_harmonic_infrared_bands_[cm⁻¹,km/mol]": [[448, 104], [461, 87], [746, 97], [950, 95], [3881, 109]], "atoms_Å": "Ge 0.000 0.000 0.000; Cl 0.570 -1.865 -0.791; Cl -0.659 1.290 -1.550; Cl 1.643 0.924 0.972; O -1.287 -0.326 1.127; H -1.623 0.471 1.546"}}, {"species": "GeCl2(OH)", "name": "dichloro(hydroxo)germanium", "formula": "HCl2GeO", "spin": "doublet", "⟨S²⟩_in_ωB97M-V": 0.754, "starts_relaxed": {"by the learned potential": 24, "by DFT, until clearly higher": 3}, "in_PBE0-D3(BJ)": {"bonds_to_the_centre": [{"ligand": "Cl", "count": 1, "distances_Å": {"Ge–Cl": 2.167}, "bond_order": 0.92, "relaxed_force_constant_N_per_m": 215, "ligand's_intrinsic_charge_e": -0.3}, {"ligand": "Cl", "count": 1, "distances_Å": {"Ge–Cl": 2.147}, "bond_order": 0.96, "relaxed_force_constant_N_per_m": 228, "ligand's_intrinsic_charge_e": -0.27}, {"ligand": "OH", "count": 1, "distances_Å": {"Ge–O": 1.766}, "bond_order": 0.89, "relaxed_force_constant_N_per_m": 375, "ligand's_intrinsic_charge_e": -0.37}], "angles_degrees": {"Cl–Ge–Cl": [111], "Cl–Ge–O": [105, 108]}, "centre's_charge_e": {"intrinsic": 0.94, "Bader": 1.6}, "centre's_intrinsic_spin_population": 0.59, "dipole_moment_D": 1.9, "highest_filled_level_eV": -7.36, "orbital_gap_eV": 3.09, "zero_point_energy_kJ_per_mol": 41.9, "entropy_at_298_K_J_per_mol_K": 348, "strongest_harmonic_infrared_bands_[cm⁻¹,km/mol]": [[263, 75], [415, 95], [694, 96], [905, 90], [3866, 108]], "atoms_Å": "Ge 0.000 0.000 0.000; Cl -1.086 1.803 -0.518; Cl 0.522 0.004 2.083; O 1.540 0.019 -0.863; H 1.454 0.397 -1.744"}}, {"species": "Cl", "name": "chlorine atom", "formula": "Cl", "smiles": "[Cl]", "spin": "doublet", "⟨S²⟩_in_ωB97M-V": 0.752}], "run_times": ["search over shapes, conformers and spins, with the learned potential OrbMol-v2, 2 runs (5 to 6 atoms): 21 to 22 s each on 4 vCPUs (AMD EPYC).", "PBE0-D3(BJ) relaxations and vibrations, in the DFT code, 3 runs (1 to 6 atoms): 5 to 322 s each on 4 vCPUs (AMD EPYC, Intel Xeon).", "single points in four functionals, with PBE0's charges and bond orders, in the DFT code, 3 runs (1 to 6 atoms): 7 to 81 s each on 4 vCPUs (AMD EPYC, Intel Xeon).", "CCSD(T) in a triple-zeta basis, and MP2 in a quadruple-zeta one, in the DFT code, 2 runs (5 to 6 atoms): 40 to 59 s each on 8 vCPUs (AMD EPYC).", "CCSD(T) in a triple-zeta basis, and MP2 in a quadruple-zeta one, in the DFT code (1 atoms): 4 s on 4 vCPUs (AMD EPYC).", "PBE0-D3(BJ) single points of the two unrelaxed fragments, in the DFT code (5 atoms): 7 s on 4 vCPUs (AMD EPYC)."]}